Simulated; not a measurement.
{"formula": "CaCo2C2", "space_group": "I4/mmm", "property": "electric field gradients and quadrupole couplings", "method": {"name": "r²SCAN", "program": "dft", "known_error": "In our tests on 74 crystals, 83 quadrupole couplings of various elements lay typically 10% from the measured ones, and within 25% four times in five, though small ones can be far off."}, "notes": ["The gradients are for atoms at rest. Vzz is the tensor's principal value of largest size. A coupling is the size of eQVzz/h, for the isotope's tabulated quadrupole moment Q (Stone, IAEA, INDC(NDS)-0833, 2021).", "The remaining notes are on the crystal's structure and ground state.", "r²SCAN puts the magnetic metals Cr, Fe and Co too low in energy beside many of their compounds, so one that has been made can seem unstable, most of all where that element is among its competing phases."], "caution": "Some of these results are doubtful; see the notes after them.", "structure": {"cell": {"a": 3.326, "c": 10.246}, "sites": [["Ca", "2a", 0, 0, 0], ["Co", "4d", 0, 0.5, 0.25], ["C", "4e", 0, 0, 0.3431]], "relaxed_in": "r²SCAN", "starting_structure": "a calculated one from the Alexandria database"}, "values": {"sites": {"Ca": {"Vzz_1e21_V_per_m2": -2.33, "asymmetry": 0.0, "isotope": "43Ca", "quadrupole_coupling_size_MHz": 2.3, "highest_NQR_line_MHz": 0.493}, "Co": {"Vzz_1e21_V_per_m2": -0.81, "asymmetry": 0.0, "Vzz_axis": "along c", "isotope": "59Co", "quadrupole_coupling_size_MHz": 8.22, "highest_NQR_line_MHz": 1.76}, "C": {"Vzz_1e21_V_per_m2": 0.07, "asymmetry": 0.0}}}, "ground_state": {"method": "r²SCAN", "program": "dft", "energy_above_hull_meV_per_atom": 105, "magnetic_order": "none"}, "notes_on_the_results": {"notes": ["By Löwdin's projections, Co's d orbitals hold 7.78 electrons, and dxy + dx²−y² − (dxz + dyz)/2 − dz² is −0.27, with z along the axis of Vzz. These counts move charge from anions to cations, so they compare only between sites with like neighbours, and to about 0.03 electron. A positive imbalance makes Vzz more positive, but uneven p orbitals, which aren't counted, often outweigh it.", "At Ca and C, a coarser mesh of k-points may change the gradient by up to a quarter, or by 0.04 × 10²¹ V/m² where it is small."]}, "run_times": {"this_property": ["r²SCAN single point with electric field gradients, 2 runs (5 atoms): 11 s (3,200 k-points) and 20 s (7,776 k-points) on 4 vCPUs (AMD EPYC).", "r²SCAN single point (5 atoms, 1,728 k-points): 11 s on 4 vCPUs (AMD EPYC).", "Together these used 2.8 vCPU-minutes."]}}